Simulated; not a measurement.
{"material": "Pd₅In₃ on SiGe(001)", "family": "metallic compounds on silicon and germanium", "design": {"semiconductor": "SiGe", "face": "(001)", "contact": "Pd5In3"}, "name": "Pd₅In₃ on SiGe(001)", "semiconductor": "SiGe", "semiconductor_face": "(001)", "contact": "Pd5In3", "contact_structure": "relaxed from COD 1539292", "contact_space_group": "Pbam", "spin": "none, so any magnetic order is left out", "terminating_element": null, "segregated_element": null, "method": "Periodic cells of alternating semiconductor and contact, each with two interfaces and its own orientation of the contact, which takes the strain. The learned potential PET-MAD chose each cell's endings and arrangement. Our DFT code then relaxed all but the semiconductor's middle in r²SCAN (PAW, 480 eV). A barrier joins r²SCAN's Fermi level to the bulk's HSE06 band edges through the electrostatic potential in that middle, with spin–orbit coupling in the valence edge. It and the interface energy are means of the cell's two interfaces. The interface energy is against the bulk semiconductor and the strained contact, whose strain energy is the learned potential's, at the chemical potentials given, which are in the middle of any range that is left free, and against the pure element for any added atoms. That with no reservoir has each cell at the potentials that favour it least, of those that the two crystals allow. A relaxation has settled once its forces are under 0.12 eV/Å and the next step promises under 0.03 eV, or once they are under 0.35 eV/Å and two steps have gained under 0.03 eV.", "check_against_measurements": {"summary": "This method failed its comparison with measurements on such contacts. Against published barriers of 12 compound contacts on Si and Ge, half of them sputtered nitrides and most with one reading, it was 0.30 eV off (root mean square). The difference between two contacts was 0.36 eV off, which is worse than the 0.26 eV of predicting none, and had the right sign in only 7 of 18 pairs that differ by 0.2 eV or more. Three of the nitrides, including the worst miss, had an amorphous layer at the interface, which the calculation lacks, but it fails without them too. SiGe and interface energies are unchecked. So these values are this method's, and aren't known to be a real contact's.", "properties": {}}, "notes": ["every interface is clean and at 0 K; the search lets the outer 3 to 4 Å of each crystal mix, which for a reactive metal can take up most or all of the contact, as that may be only 11 Å thick", "the search is short and can miss the lowest arrangement, and the barriers have no image lowering or band bending", "the k-mesh is shifted to leave out the zone's centre, so states at a band's very edge aren't sampled; a negative barrier means that the Fermi level lies in the band, and its size is rough", "VASP supplied the band edges' small steps from the k-mesh to the true extrema, and the spin–orbit shift", "SiGe is an ordered crystal, which stands for the alloy with equal parts"], "caution": "Some of these results are doubtful; see the notes after them.", "electron_barrier_eV": 0.72, "hole_barrier_eV": 0.32, "hse06_band_gap_eV": 1.03, "interface_energy_J_per_m2": 0.61, "interface_energy_with_no_reservoir_J_per_m2": 1.03, "values_are": "means over the cells", "cells_without_a_result": 0, "barrier_standard_error_eV": 0.14, "barrier_standard_error_is": "from the 0.14 eV by which such a contact's cells usually scatter", "chemical_potentials_against_the_elements_eV": {"Si": 0.01, "Ge": 0.01, "Pd": -0.47, "In": -0.79}, "cells": [{"contact_face": "(010)", "contact_strains_percent": [-2.0, -2.0], "area_angstrom2": 92.2, "formula": "Ge48In24Pd50Si53", "electron_barrier_eV": 0.72, "hole_barrier_eV": 0.32, "interface_energy_J_per_m2": 0.61, "depth_of_the_deepest_atom_whose_bonding_differs_from_the_bulks_angstrom": 4.1, "k_mesh": [6, 2, 1], "largest_force_eV_per_angstrom": 0.095, "relaxation_settled": true, "thickest_mixed_layer_angstrom": 1.9, "contact_atoms": 74, "contact_atoms_over_3.6_angstrom_from_the_semiconductors": 39, "structure_from_the_learned_potential": {"lattice_angstrom": [[3.921, 3.921, 0.0], [-11.762, 11.762, 0.0], [-3.581, 0.599, 36.233]], "species": ["In", "In", "In", "Pd", "In", "Pd", "Pd", "Pd", "Pd", "Pd", "Pd", "Pd", "In", "In", "In", "In", "Pd", "Pd", "Pd", "Pd", "Pd", "Pd", "Pd", "Si", "Si", "Si", "Si", "Pd", "Si", "Pd", "Si", "Ge", "Ge", "Ge", "Ge", "Ge", "Ge", "Si", "Si", "Si", "Si", "Si", "Si", "Ge", "Ge", "Ge", "Ge", "Ge", "Ge", "Si", "Si", "Si", "Si", "Si", "Si", "Ge", "Ge", "Ge", "Ge", "Ge", "Ge", "Si", "Si", "Si", "Si", "Si", "Si", "Ge", "Ge", "Ge", "Ge", "Ge", "Ge", "Si", "Si", "Si", "Si", "Si", "Si", "Ge", "Ge", "Ge", "Ge", "Ge", "Ge", "Si", "Si", "Si", "Si", "Si", "Si", "Ge", "Ge", "Ge", "Ge", "Ge", "Ge", "Si", "Si", "Si", "Si", "Si", "Si", "Ge", "Ge", "Ge", "Ge", "Ge", "Ge", "Si", "Si", "Si", "Si", "Si", "Si", "Ge", "Ge", "Ge", "Ge", "Ge", "Ge", "Pd", "Pd", "Si", "Si", "Si", "Si", "Pd", "Pd", "Pd", "Pd", "Pd", "Pd", "Si", "Pd", "In", "In", "In", "Pd", "Pd", "In", "Pd", "Pd", "Pd", "Pd", "Pd", "In", "In", "In", "Pd", "In", "Pd", "Pd", "Pd", "Pd", "In", "In", "In", "In", "Pd", "Pd", "Pd", "Pd", "Pd", "Pd", "Pd", "Pd", "In", "In", "In", "In", "Pd", "Pd", "Pd", "Pd"], "cartesian_positions_angstrom": [[-4.728, 6.864, -16.25], [-7.635, 9.803, -16.136], [-1.908, 4.06, -16.04], [-5.628, 11.787, -16.074], [-10.591, 12.755, -15.965], [-2.743, 8.841, -16.135], [-8.664, 14.741, -15.95], [0.059, 6.055, -15.934], [-5.338, 9.112, -14.96], [-2.593, 6.308, -14.768], [0.314, 3.22, -14.722], [-8.222, 12.038, -14.753], [2.217, 5.25, -14.414], [-3.327, 10.907, -14.427], [-6.484, 13.932, -14.324], [-0.834, 8.339, -14.196], [-2.149, 3.756, -13.247], [-7.884, 9.612, -13.341], [-10.346, 12.362, -13.097], [2.652, 3.001, -13.111], [-5.826, 11.388, -13.132], [-3.284, 8.303, -12.75], [-0.637, 5.99, -12.727], [-5.574, 8.954, -12.62], [-3.055, 5.926, -12.439], [0.198, 3.645, -12.358], [-8.098, 11.879, -12.136], [-5.509, 6.637, -12.092], [-7.873, 7.868, -11.656], [1.766, 5.262, -11.564], [-0.036, 0.071, -11.416], [-3.829, 9.642, -10.578], [-7.917, 9.974, -10.459], [-0.103, 6.611, -10.399], [-7.863, 13.627, -10.39], [0.064, 2.228, -10.344], [-3.865, 5.214, -10.266], [-5.865, 9.804, -9.159], [-1.947, 9.729, -9.07], [-2.003, 2.05, -9.074], [-1.941, 5.898, -8.981], [-5.901, 13.694, -9.019], [-9.771, 13.736, -8.962], [-5.887, 7.839, -7.728], [-5.85, 11.716, -7.662], [1.977, 3.987, -7.648], [-9.828, 11.742, -7.618], [-1.91, 3.945, -7.59], [-2.014, 7.839, -7.584], [-7.82, 7.834, -6.266], [-7.831, 11.753, -6.262], [-0.002, 7.846, -6.248], [-3.973, 7.845, -6.244], [-0.011, 0.01, -6.23], [0.039, 3.923, -6.227], [-7.841, 9.802, -4.852], [-7.841, 13.722, -4.852], [-3.921, 5.881, -4.852], [-3.921, 9.802, -4.852], [0.0, 1.96, -4.852], [0.0, 5.881, -4.852], [-5.881, 5.881, -3.465], [-5.881, 9.802, -3.465], [1.96, 5.881, -3.465], [-1.96, 5.881, -3.465], [-9.802, 9.802, -3.465], [1.96, 1.96, -3.465], [-5.881, 7.841, -2.079], [-5.881, 11.762, -2.079], [-1.96, 3.921, -2.079], [-1.96, 7.841, -2.079], [-9.802, 11.762, -2.079], [1.96, 3.921, -2.079], [0.0, 7.841, -0.693], [-3.921, 7.841, -0.693], [0.0, 0.0, -0.693], [0.0, 3.921, -0.693], [-3.921, 11.762, -0.693], [-7.841, 11.762, -0.693], [-3.921, 5.881, 0.693], [-3.921, 9.802, 0.693], [0.0, 1.96, 0.693], [0.0, 5.881, 0.693], [-7.841, 9.802, 0.693], [-7.841, 13.722, 0.693], [1.96, 5.881, 2.079], [-1.96, 5.881, 2.079], [-9.802, 9.802, 2.079], [1.96, 1.96, 2.079], [-5.881, 5.881, 2.079], [-5.881, 9.802, 2.079], [-1.96, 3.921, 3.465], [-1.96, 7.841, 3.465], [-9.802, 11.762, 3.465], [1.96, 3.921, 3.465], [-5.881, 7.841, 3.465], [-5.881, 11.762, 3.465], [0.0, 0.0, 4.852], [0.0, 3.921, 4.852], [-3.921, 11.762, 4.852], [-7.841, 11.762, 4.852], [0.0, 7.841, 4.852], [-3.921, 7.841, 4.852], [0.054, 1.941, 6.216], [-0.054, 5.89, 6.211], [-7.854, 9.804, 6.223], [-7.782, 13.724, 6.262], [-3.938, 5.89, 6.286], [-3.932, 9.79, 6.274], [-1.956, 5.916, 7.709], [-5.942, 9.754, 7.638], [1.95, 5.806, 7.492], [-5.819, 13.683, 7.702], [-5.899, 5.955, 7.718], [-9.75, 13.686, 7.645], [-1.997, 3.801, 8.856], [-2.238, 7.917, 9.069], [-9.592, 11.748, 9.047], [-5.711, 11.673, 9.055], [1.91, 3.936, 8.976], [-6.178, 7.892, 9.201], [-1.049, 5.711, 10.351], [-0.0, 2.724, 10.019], [-7.846, 15.915, 10.254], [-4.212, 8.505, 10.577], [-3.546, 3.863, 10.638], [-7.539, 11.77, 10.634], [-4.079, 10.971, 10.774], [1.604, 5.475, 11.322], [-1.792, 8.343, 11.467], [-6.503, 9.524, 11.389], [-9.752, 12.189, 11.609], [-3.668, 6.293, 11.478], [-0.198, 3.936, 11.908], [-7.724, 14.03, 11.649], [-9.037, 9.514, 12.395], [-0.616, 6.415, 13.043], [-6.094, 6.81, 12.736], [-2.39, 4.173, 12.792], [1.591, 2.977, 13.132], [-0.329, 0.901, 13.058], [-4.114, 8.77, 13.021], [-7.117, 11.7, 13.049], [-1.478, 8.491, 14.453], [1.447, 5.557, 14.593], [-4.427, 11.436, 14.239], [-3.375, 6.418, 14.326], [-9.328, 12.415, 14.406], [-6.391, 9.457, 14.326], [-7.326, 14.319, 14.439], [-0.547, 3.592, 14.749], [-8.612, 10.148, 15.634], [0.241, 1.298, 15.84], [-2.814, 4.296, 15.888], [-5.638, 7.22, 15.622], [-6.583, 12.156, 15.986], [2.233, 3.36, 16.124], [-0.734, 6.297, 16.269], [-3.65, 9.237, 15.949], [-9.038, 12.649, 17.225], [-0.215, 3.859, 17.434], [-3.21, 6.783, 17.238], [-6.096, 9.704, 17.138], [-7.074, 14.595, 17.334], [1.747, 5.824, 17.495], [-1.257, 8.751, 17.375], [-4.134, 11.671, 17.199], [-8.519, 10.199, 18.413], [0.316, 1.383, 18.618], [-2.705, 4.409, 18.665], [-5.628, 7.282, 18.456], [-6.639, 12.086, 18.784], [2.192, 3.297, 18.929], [-0.78, 6.283, 19.046], [-3.738, 9.159, 18.742]]}, "structure_relaxed_in_r2scan": {"lattice_angstrom": [[3.921, 3.921, 0.0], [-11.762, 11.762, 0.0], [-3.595, 0.571, 36.281]], "species": ["In", "In", "In", "Pd", "In", "Pd", "Pd", "Pd", "Pd", "Pd", "Pd", "Pd", "In", "In", "In", "In", "Pd", "Pd", "Pd", "Pd", "Pd", "Pd", "Pd", "Si", "Si", "Si", "Si", "Pd", "Si", "Pd", "Si", "Ge", "Ge", "Ge", "Ge", "Ge", "Ge", "Si", "Si", "Si", "Si", "Si", "Si", "Ge", "Ge", "Ge", "Ge", "Ge", "Ge", "Si", "Si", "Si", "Si", "Si", "Si", "Ge", "Ge", "Ge", "Ge", "Ge", "Ge", "Si", "Si", "Si", "Si", "Si", "Si", "Ge", "Ge", "Ge", "Ge", "Ge", "Ge", "Si", "Si", "Si", "Si", "Si", "Si", "Ge", "Ge", "Ge", "Ge", "Ge", "Ge", "Si", "Si", "Si", "Si", "Si", "Si", "Ge", "Ge", "Ge", "Ge", "Ge", "Ge", "Si", "Si", "Si", "Si", "Si", "Si", "Ge", "Ge", "Ge", "Ge", "Ge", "Ge", "Si", "Si", "Si", "Si", "Si", "Si", "Ge", "Ge", "Ge", "Ge", "Ge", "Ge", "Pd", "Pd", "Si", "Si", "Si", "Si", "Pd", "Pd", "Pd", "Pd", "Pd", "Pd", "Si", "Pd", "In", "In", "In", "Pd", "Pd", "In", "Pd", "Pd", "Pd", "Pd", "Pd", "In", "In", "In", "Pd", "In", "Pd", "Pd", "Pd", "Pd", "In", "In", "In", "In", "Pd", "Pd", "Pd", "Pd", "Pd", "Pd", "Pd", "Pd", "In", "In", "In", "In", "Pd", "Pd", "Pd", "Pd"], "cartesian_positions_angstrom": [[-4.715, 6.875, -16.286], [-7.614, 9.759, -16.15], [-1.971, 4.112, -16.051], [-5.615, 11.755, -16.157], [-10.613, 12.775, -15.904], [-2.722, 8.852, -16.177], [-8.672, 14.764, -15.942], [0.03, 6.082, -15.977], [-5.312, 9.106, -14.951], [-2.627, 6.356, -14.726], [0.249, 3.29, -14.785], [-8.198, 12.015, -14.866], [2.158, 5.294, -14.398], [-3.328, 10.904, -14.455], [-6.487, 13.899, -14.328], [-0.847, 8.377, -14.178], [-2.164, 3.793, -13.249], [-7.868, 9.609, -13.345], [-10.175, 12.278, -13.057], [2.573, 3.041, -13.121], [-5.825, 11.394, -13.154], [-3.311, 8.288, -12.689], [-0.637, 6.014, -12.746], [-5.587, 8.938, -12.596], [-3.067, 5.926, -12.38], [0.193, 3.667, -12.378], [-8.02, 11.842, -12.034], [-5.55, 6.574, -12.202], [-7.896, 7.89, -11.635], [1.738, 5.248, -11.51], [0.002, 0.073, -11.475], [-3.833, 9.695, -10.545], [-7.916, 9.976, -10.396], [-0.101, 6.598, -10.366], [-7.862, 13.657, -10.383], [0.067, 2.221, -10.366], [-3.881, 5.21, -10.22], [-5.858, 9.801, -9.127], [-1.964, 9.716, -9.006], [-1.996, 2.034, -9.044], [-1.942, 5.889, -8.955], [-5.914, 13.698, -8.98], [-9.777, 13.734, -8.965], [-5.886, 7.839, -7.709], [-5.85, 11.717, -7.644], [1.982, 3.973, -7.647], [-9.831, 11.754, -7.61], [-1.9, 3.932, -7.579], [-2.013, 7.822, -7.554], [-7.822, 7.835, -6.256], [-7.833, 11.751, -6.258], [0.009, 7.845, -6.24], [-3.972, 7.842, -6.226], [-0.008, 0.009, -6.225], [0.048, 3.92, -6.22], [-7.841, 9.802, -4.852], [-7.841, 13.722, -4.852], [-3.921, 5.881, -4.852], [-3.921, 9.802, -4.852], [0.0, 1.96, -4.852], [0.0, 5.881, -4.852], [-5.881, 5.881, -3.465], [-5.881, 9.802, -3.465], [1.96, 5.881, -3.465], [-1.96, 5.881, -3.465], [-9.802, 9.802, -3.465], [1.96, 1.96, -3.465], [-5.881, 7.841, -2.079], [-5.881, 11.762, -2.079], [-1.96, 3.921, -2.079], [-1.96, 7.841, -2.079], [-9.802, 11.762, -2.079], [1.96, 3.921, -2.079], [0.0, 7.841, -0.693], [-3.921, 7.841, -0.693], [0.0, 0.0, -0.693], [0.0, 3.921, -0.693], [-3.921, 11.762, -0.693], [-7.841, 11.762, -0.693], [-3.921, 5.881, 0.693], [-3.921, 9.802, 0.693], [0.0, 1.96, 0.693], [0.0, 5.881, 0.693], [-7.841, 9.802, 0.693], [-7.841, 13.722, 0.693], [1.96, 5.881, 2.079], [-1.96, 5.881, 2.079], [-9.802, 9.802, 2.079], [1.96, 1.96, 2.079], [-5.881, 5.881, 2.079], [-5.881, 9.802, 2.079], [-1.96, 3.921, 3.465], [-1.96, 7.841, 3.465], [-9.802, 11.762, 3.465], [1.96, 3.921, 3.465], [-5.881, 7.841, 3.465], [-5.881, 11.762, 3.465], [0.0, 0.0, 4.852], [0.0, 3.921, 4.852], [-3.921, 11.762, 4.852], [-7.841, 11.762, 4.852], [0.0, 7.841, 4.852], [-3.921, 7.841, 4.852], [0.053, 1.95, 6.211], [-0.053, 5.893, 6.203], [-7.866, 9.812, 6.209], [-7.796, 13.735, 6.258], [-3.968, 5.885, 6.277], [-3.937, 9.789, 6.267], [-1.964, 5.915, 7.668], [-5.956, 9.745, 7.606], [1.954, 5.849, 7.479], [-5.833, 13.687, 7.691], [-5.915, 5.943, 7.728], [-9.764, 13.703, 7.642], [-1.981, 3.837, 8.86], [-2.268, 7.874, 9.062], [-9.548, 11.77, 9.036], [-5.727, 11.665, 8.998], [1.967, 3.981, 8.93], [-6.196, 7.903, 9.171], [-0.965, 5.76, 10.35], [0.085, 2.649, 9.951], [-7.846, 15.828, 10.272], [-4.219, 8.5, 10.57], [-3.564, 3.979, 10.61], [-7.492, 11.773, 10.635], [-4.096, 11.004, 10.786], [1.687, 5.367, 11.218], [-1.789, 8.347, 11.463], [-6.502, 9.52, 11.382], [-9.734, 12.155, 11.589], [-3.624, 6.304, 11.491], [-0.188, 3.86, 11.839], [-7.717, 13.98, 11.686], [-9.04, 9.511, 12.415], [-0.605, 6.384, 13.014], [-6.073, 6.78, 12.734], [-2.377, 4.128, 12.764], [1.599, 2.962, 13.143], [-0.321, 0.888, 13.054], [-4.128, 8.767, 13.014], [-7.132, 11.676, 13.082], [-1.44, 8.443, 14.498], [1.444, 5.564, 14.64], [-4.431, 11.425, 14.212], [-3.36, 6.407, 14.341], [-9.347, 12.413, 14.418], [-6.397, 9.425, 14.324], [-7.37, 14.334, 14.501], [-0.546, 3.597, 14.745], [-8.616, 10.143, 15.632], [0.228, 1.306, 15.875], [-2.785, 4.299, 15.938], [-5.646, 7.202, 15.63], [-6.576, 12.156, 15.979], [2.222, 3.368, 16.167], [-0.715, 6.304, 16.297], [-3.635, 9.224, 15.935], [-9.037, 12.639, 17.219], [-0.214, 3.864, 17.446], [-3.21, 6.781, 17.235], [-6.11, 9.687, 17.102], [-7.088, 14.589, 17.391], [1.734, 5.822, 17.588], [-1.26, 8.734, 17.44], [-4.142, 11.648, 17.199], [-8.524, 10.177, 18.413], [0.315, 1.391, 18.651], [-2.708, 4.417, 18.701], [-5.632, 7.275, 18.463], [-6.627, 12.052, 18.769], [2.198, 3.302, 18.989], [-0.793, 6.297, 19.105], [-3.766, 9.162, 18.716]]}}], "notes_on_the_results": {"notes": ["in its cell the two crystals have mixed, so the interface isn't abrupt: the barrier there is that of the mixed layer found, and not of the contact's own crystal and face, and the interface energy includes the heat of that reaction, as far as this thin cell and short search let it go", "the search could add or remove atoms at the chemical potentials given, as if from a reservoir, and the interface energy includes what that gained; had the two crystals been their only source, with pure elements left over, the same cells would give 1.03 J/m², or less if those elements reacted in turn"]}, "run_times": ["structure search with the learned potential PET-MAD (175 atoms): 1,217 s on 16 vCPUs (AMD EPYC).", "r²SCAN relaxation in our DFT code (175 atoms): 196 s on 16 vCPUs (AMD EPYC).", "r²SCAN single point in our DFT code (175 atoms): 263 s on 60 vCPUs (AMD EPYC)."]}